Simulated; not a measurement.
{"formula": "Mn2TiO6", "space_group": "C2/m", "property": "one free layer's structure and bands, and the energy to peel it off the crystal", "method": {"name": "r²SCAN+U+rVV10 (U = 1.7 eV on Mn and 1.4 eV on Ti), with HSE06 for the gap that is marked so", "program": "dft", "known_error": "Layers with moments or a Hubbard U are all but untested against measurement, and in our tests of r²SCAN+rVV10 on others its exfoliation energies lay within the wide scatter of measurements for three crystals and 35% under the one measurement for a fourth, the gaps of 11 monolayers were on average a fifth narrower than tunnelling spectra give on a substrate (which itself narrows them), and the ionisation energies of three dichalcogenides were within 0.15 eV of the usual values on a substrate, so that with the narrow gaps their affinities came out 0.4 to 0.6 eV too large, while wide-gap BN's ionisation energy was 1.5 eV too small. Those tests were all without HSE06."}, "notes": ["The gap is called direct or indirect in the zone of the layer's magnetic cell.", "X lies along the layer's a, and Y along its b.", "The layer's gap and levels depend on the Hubbard U, and on the program: in our tests on three such layers, two programs' gaps differed by 0.03 to 0.5 eV.", "The layer's values leave out spin–orbit coupling.", "The free layer keeps the order of spins that it has within the crystal, and no other was tried.", "The shortest contact between the crystal's layers is O–O.", "The layer was relaxed with about 14 Å of vacuum between its images, keeping its symmetry, and wasn't tested for distortions or unstable vibrations. Its cell is converged to about 0.3% by its stress, with any steps made between relaxations in fixed cells.", "The space group and the ground state are the bulk crystal's, as are the sizes of the errors in the later notes, though their warnings about the method hold for the layer too.", "The remaining notes are on the crystal's structure and ground state.", "In our tests on oxides, the gap in r²SCAN with a U missed measured ones by 0.5 eV on average, and was about as often too wide as too narrow.", "r²SCAN+U+rVV10 can choose the wrong magnetic order, or give one to a crystal that really has none."], "caution": "Some of these results are doubtful; see the notes after them.", "values": {"exfoliation_energy_meV_per_Å2": 21.7, "exfoliation_energy_meV_per_atom": 53, "layer_band_gap_eV": 2.73, "layer_gap_is_direct": null, "layer_least_direct_gap_eV": 2.78, "layer_least_direct_gap_at": "a point 0.6 of the way from Γ to X", "layer_band_gap_hse06_eV": 3.84, "layer_ionisation_energy_eV": 8.83, "layer_electron_affinity_eV": 6.09, "layer_magnetic_order": "antiferromagnetic", "layer_thickness_between_outermost_nuclei_Å": 1.91, "layer_strain_when_freed_percent": {"least": -0.3, "greatest": -0.2}, "layer_spacing_in_the_crystal_Å": 4.4, "shortest_contact_between_layers_Å": 2.97}, "structure": {"free_layer": {"layer_group_in_its_standard_setting": "c2/m11", "cell": {"a": 2.903, "b": 15.056, "gamma": 90.0}, "columns": ["element", "x", "y", "height_Å", "moment_within_its_sphere_μB"], "atoms": [["Mn", 0.0, 0.832, -0.004, 2.68], ["Mn", 0.5, 0.332, -0.004, -2.68], ["Mn", 0.0, 0.168, 0.004, -2.68], ["Mn", 0.5, 0.668, 0.004, 2.68], ["Ti", 0.0, 0.5, 0.0, 0.0], ["Ti", 0.5, 0.0, 0.0, 0.0], ["O", 0.0, 0.3852, -0.957, 0.02], ["O", 0.5, 0.8852, -0.957, -0.02], ["O", 0.0, 0.0584, -0.956, 0.0], ["O", 0.5, 0.5584, -0.956, 0.0], ["O", 0.0, 0.7224, -0.94, -0.06], ["O", 0.5, 0.2224, -0.94, 0.06], ["O", 0.0, 0.2776, 0.94, 0.06], ["O", 0.5, 0.7776, 0.94, -0.06], ["O", 0.0, 0.9416, 0.956, 0.0], ["O", 0.5, 0.4416, 0.956, 0.0], ["O", 0.0, 0.6148, 0.957, -0.02], ["O", 0.5, 0.1148, 0.957, 0.02]], "relaxed_in": "r²SCAN+U+rVV10 (U = 1.7 eV on Mn and 1.4 eV on Ti)"}, "bulk_crystal": {"cell": {"a": 12.146, "b": 2.91, "c": 5.54, "beta": 99.06}, "sites": [["Mn", "4i", 0.3321, 0, 0.6638], ["Ti", "2a", 0, 0, 0], ["O", "4i", 0.1629, 0, 0.1111], ["O", "4i", 0.1751, 0, 0.5639], ["O", "4i", 0.4897, 0, 0.7636]], "relaxed_in": "r²SCAN+U+rVV10 (U = 1.7 eV on Mn and 1.4 eV on Ti)", "starting_structure": "a calculated one from the Alexandria database"}}, "ground_state": {"method": "r²SCAN+U+rVV10", "program": "dft", "energy_above_hull_meV_per_atom": 128, "magnetic_order": "antiferromagnetic"}, "notes_on_the_results": {"notes": ["The layer's gap comes out indirect, with its valence top at Y and its conduction bottom at a point 0.6 of the way from Γ to X, but by under 0.1 eV, too little for the method to settle.", "In HSE06, by the DFT code, at the same positions and without spin–orbit coupling, the layer's gap is 3.84 eV. The crystal's gap in HSE06 is 3.37 eV.", "The cell given is the layer's magnetic one, with 2 times the area of its chemical cell.", "The remaining notes are on the crystal's structure and ground state.", "Another structure of this formula, one from OQMD in space group P-31m, lies 103 meV per atom below the crystal."]}, "run_times": {"this_property": ["r²SCAN+U+rVV10 single point, 11 runs (18 atoms, spin-polarised): from 8 s (96 k-points) to 17 s (16 k-points, cell with vacuum) on 16 vCPUs (AMD EPYC), summing to 2.3 min.", "r²SCAN+U+rVV10 relaxation in a fixed cell, 4 runs (18 atoms, 16 k-points, spin-polarised, cell with vacuum): from 15 s to 18 s (both of those: 4 steps) on 16 vCPUs (AMD EPYC), summing to 69 s.", "r²SCAN+U+rVV10 single point with band energies, 3 runs (18 atoms, 16 k-points, spin-polarised, cell with vacuum): from 25 s (bands at 30 k-points) to 40 s (bands at 50 k-points) on 16 vCPUs (AMD EPYC), summing to 93 s.", "HSE06 single point with band energies (18 atoms, 10 k-points, bands at 6 k-points, spin-polarised, cell with vacuum): 41 s on 32 vCPUs (AMD EPYC).", "HSE06 single point with band energies (18 atoms, 40 k-points, bands at 6 k-points, spin-polarised): 37 s on 16 vCPUs (AMD EPYC).", "Together these used 1.9 vCPU-hours."]}}